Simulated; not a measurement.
{"formula": "CaGa", "space_group": "I4/mmm", "property": "electric field gradients and quadrupole couplings", "method": {"name": "r²SCAN", "program": "dft", "known_error": "In our tests on 74 crystals, 83 quadrupole couplings of various elements lay typically 10% from the measured ones, and within 25% four times in five, though small ones can be far off."}, "notes": ["The gradients are for atoms at rest. Vzz is the tensor's principal value of largest size. A coupling is the size of eQVzz/h, for the isotope's tabulated quadrupole moment Q (Stone, IAEA, INDC(NDS)-0833, 2021). A site's number counts its element's sites in the structure's order."], "caution": "Some of these results are doubtful; see the notes after them.", "structure": {"cell": {"a": 6.843, "c": 8.201}, "sites": [["Ca", "4d", 0, 0.5, 0.25], ["Ca", "4e", 0, 0, 0.1958], ["Ga", "8h", 0.3015, 0.3015, 0]], "relaxed_in": "r²SCAN", "starting_structure": "a calculated one from the Alexandria database"}, "values": {"sites": {"Ca1": {"Vzz_1e21_V_per_m2": -0.04}, "Ca2": {"Vzz_1e21_V_per_m2": -0.13, "asymmetry": 0.0, "isotope": "43Ca", "quadrupole_coupling_size_MHz": 0.131, "highest_NQR_line_MHz": 0.028}, "Ga": {"Vzz_1e21_V_per_m2": -0.89, "asymmetry": 0.54, "Vzz_axis": "along c", "isotope": "69Ga", "quadrupole_coupling_size_MHz": 3.69, "highest_NQR_line_MHz": 1.93}}}, "ground_state": {"method": "r²SCAN", "program": "dft", "energy_above_hull_meV_per_atom": 24, "magnetic_order": "none"}, "notes_on_the_results": {"notes": ["By Löwdin's projections, Ga's p orbital along the axis of Vzz holds 0.89 electrons, and the two across it 0.77 each on average. These counts move charge from anions to cations, so they compare only between sites with like neighbours, and to about 0.03 electron. In our tests an imbalance of under 0.2 electron followed the gradient poorly.", "At Ca1 and Ca2, a coarser mesh of k-points may change the gradient by up to a quarter, or by 0.04 × 10²¹ V/m² where it is small.", "At Ca1 the asymmetry comes out as 0.00, and 43Ca's coupling and highest NQR line as 0.036 and 0.008 MHz. Only Vzz is given as a value, and it shows only that the gradient is near zero, since in a metal so small a one may be mostly the k-mesh's noise.", "The remaining notes are on the crystal's structure and ground state.", "The crystal lies 24 meV per atom above another structure of this formula, one from the Materials Project in space group Cmcm."]}, "run_times": {"this_property": ["r²SCAN single point with electric field gradients (8 atoms, 13×13×13 k-mesh): 17 s on 16 vCPUs (Intel Xeon).", "r²SCAN single point with electric field gradients (8 atoms, 10×10×10 k-mesh): 32 s on 4 vCPUs (Intel Xeon).", "r²SCAN single point (8 atoms, 8×8×8 k-mesh): 18 s on 4 vCPUs (Intel Xeon).", "Together these used 7.9 vCPU-minutes."]}}